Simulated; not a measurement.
{"formula": "Y4AuC2S", "space_group": "P-6m2", "property": "relaxed structure and formation energy", "method": {"name": "r²SCAN", "program": "dft", "known_error": "On alloys and other crystals with few anions or none in our tests, it missed measured formation enthalpies by 0.05 eV per atom and volumes by 1.5% on average. Its competing phases and elements may have used any of our builds. Put on one zero, their energies agreed within 0.13 meV per atom in nine of ten, but about one magnetic run in fifty ended in another state."}, "notes": ["A learned potential took the relaxation's first steps, and DFT finished it. No distortion of lower symmetry was looked for, except any that an order of spins or orbitals brings, so the crystal may be unstable against one.", "The values with spin–orbit coupling rest on a further run, with no atom moved. All the others leave it out.", "The hull is built from a list of measured and predicted phases of these elements, in the same method. Most of those were relaxed by a learned potential and then loosely by DFT, which in a few left the potential's cell as it was.", "In our tests the cohesive energies of 22 transition metals missed by 0.4 eV per atom on average, and a compound carries its elements' errors in proportion.", "The states at the Fermi level are averaged over about 0.1 eV.", "A label such as Y1 counts that element's sites, in the structure's order.", "Our list of phases has no other structure of this formula, so none was compared."], "values": {"formation_energy_eV_per_atom": -1.067, "energy_above_hull_meV_per_atom": 57, "cohesive_energy_eV_per_atom": 5.83, "band_gap_eV": 0.0, "states_at_fermi_level_per_eV_per_atom": 0.39, "unenhanced_sommerfeld_coefficient_mJ_per_K2_per_mol_of_atoms": 0.93, "density_g_per_cm3": 6.37, "volume_Å3_per_atom": 19.84, "magnetic_order": "none", "formation_energy_with_spin_orbit_eV_per_atom": -1.069, "band_gap_with_spin_orbit_eV": 0.0, "states_at_fermi_level_with_spin_orbit_per_eV_per_atom": 0.38, "dimensions_of_bonding": 3, "is_polar": false, "nearest_neighbours_Å": {"Y–C": 2.51, "Y–S": 2.84, "Y–Au": 3.02}, "neighbours": {"Y1": "3 C at 2.53 Å, 3 S at 2.84 Å and 3 Y at 3.42 Å [YC₃S₃ octahedron, angles 81 to 94°]", "Y2": "3 C at 2.51 Å, 3 Au at 3.02 Å and 3 Y at 3.42 Å", "Au": "6 Y at 3.02 Å [trigonal prism]", "C": "6 Y (3 at 2.51 and 3 at 2.53 Å)", "S": "6 Y at 2.84 Å"}, "shortest_distances_of_other_pairs_Å": {"Au–Au": 3.71}, "lowest_mixture_of_other_formulas": [{"formula": "Y2CS", "space_group": "R-3m", "share_of_atoms": 0.5, "formation_energy_eV_per_atom": -1.54, "structure_is_from": "Alexandria"}, {"formula": "YAu", "space_group": "Cmcm", "share_of_atoms": 0.2, "formation_energy_eV_per_atom": -0.957, "structure_is_from": "the Materials Project"}, {"formula": "Y3C4", "space_group": "P4/mnc", "share_of_atoms": 0.175, "formation_energy_eV_per_atom": -0.475, "structure_is_from": "the Materials Project"}, {"formula": "Y3AuC", "space_group": "Pnma", "share_of_atoms": 0.125, "formation_energy_eV_per_atom": -0.637, "structure_is_by_analogy": true}], "energy_above_that_mixture_meV_per_atom": 57}, "structure": {"cell": {"a": 3.707, "c": 13.335}, "sites": [["Y", "2g", 0, 0, 0.3596], ["Y", "2h", "1/3", "2/3", 0.1597], ["Au", "1a", 0, 0, 0], ["C", "2i", "2/3", "1/3", 0.2578], ["S", "1d", "1/3", "2/3", 0.5]], "relaxed_in": "r²SCAN", "before_relaxation": {"source": "a calculated one from the Open Quantum Materials Database", "space_group": "P-6m2", "cell": {"a": 3.703, "c": 13.48}, "sites": [["Y", "2g", 0, 0, 0.3608], ["Y", "2h", "1/3", "2/3", 0.1626], ["Au", "1a", 0, 0, 0], ["C", "2i", "2/3", "1/3", 0.2588], ["S", "1d", "1/3", "2/3", 0.5]]}}, "notes_on_the_results": {"notes": ["Through its 3 C and 3 S, Y1 shares a face with 1 Y, edges with 9 Y, and corners with 9 Y (Y–C/S–Y 136 to 179°). Through its 3 C, Y2 shares edges with 3 Y, and corners with 9 Y (Y–C–Y 95 to 179°). That count leaves out Au.", "The formation energy is relative to hcp Y (ferromagnetic in r²SCAN, unlike the real metal; the moments lower that metal by about 40 meV per Y atom), fcc Au, graphite and orthorhombic S₈.", "No lower state came from starting with parallel spins. The first, coarse run had moments, which died in the relaxation."]}, "run_times": {"relaxation_and_ground_state": ["The learned potential PET-MAD, first guess at the structure, which DFT may not use (8 atoms): 16 s on 4 vCPUs (AMD EPYC).", "r²SCAN single point, 5 runs (8 atoms): from 10 s (300 k-points, light settings) to 18 s (300 k-points, spin-polarised, light settings) on 4 vCPUs (AMD EPYC), summing to 78 s.", "r²SCAN relaxation, 2 runs (8 atoms, 300 k-points, spin-polarised, 5 steps): 14 to 16 s each on 16 vCPUs (AMD EPYC).", "r²SCAN single point with band energies (8 atoms, 363 k-points, bands at 124 k-points): 17 s on 4 vCPUs (AMD EPYC).", "r²SCAN single point with density of states (8 atoms, 192 k-points, 1,536-point k-mesh for the density of states): 24 s on 4 vCPUs (AMD EPYC).", "r²SCAN+SOC single point with density of states (8 atoms, 192 k-points, 1,536-point k-mesh for the density of states): 16 s on 16 vCPUs (AMD EPYC).", "Together these used 21 vCPU-minutes."]}}